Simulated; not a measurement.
{"material": "amorphous SiO₂/largely crystalline HfO₂ with an oxide layer of 50% In and 50% Ti", "family": "dipole layers between amorphous silica and largely crystalline hafnia", "design": {"dopant": "In", "codopant": "Ti", "share": 50}, "added_cations_1e14_per_cm2": {"In": 3.63, "Ti": 3.63}, "method": "Learned potentials made this structure. NEP89 quenched the two films, and PET-MAD relaxed them, and then, with every mass set to 25 u, melted the middle of the stack at 5000 K, held it at 3200 K for 4.5 ps, cooled it to 1400 K in 9 ps and then to 100 K, and relaxed it. r²SCAN at 500 eV (PAW, Γ point, dipole correction) then relaxed it for up to 12 steps, towards 0.12 eV/Å. Atoms tagged 0 stayed where the potentials put them, and those tagged 2 moved as one body. The undoped stacks' and crystalline oxides' values were calculated beforehand in the DFT code, with the same PAW files. A threshold shift is the vacuum step of a blank, which is the same stack with a layer of HfO₂, less this stack's.", "check_against_measurements": "This method missed its check: for six elements, differences between mean shifts were 0.32 V off, where 0.25 was allowed and predicting no change gives 0.44. That supports a large change's direction, and not its size. The other quantities are unchecked. No measured shift was compared for In. Measured with Ti alone, in other stacks: about +0.25 V for 1 nm of its oxide (Maeng et al., Applied Physics Letters 96, 082905, 2010).", "limits": "There is no silicon channel, gate metal or fixed charge, and the layer was put at the interface by hand. The potentials have no explicit long-range electrostatics. PET-MAD's energies favour large dipoles more than r²SCAN's do, so it probably exaggerates differences between layers. The slab's free faces can set its gap. The melt's height is fixed by an assumed volume for each oxide, which the added thickness mostly repeats.", "note": "This is one small glass. Its step scatters from glass to glass by 0.6 to 1.2 V, depending on the layer, so only the mean of many is a prediction. A state's shares are as the DFT code divides it among the atoms, and another division would give other shares.", "zero_of_the_shifts": "The blank only adds HfO₂ to HfO₂, which should shift nothing, yet its vacuum step lies 0.26 ± 0.05 V from that of the stack with no layer, for an unknown cause. So the zero of these shifts is unsure by about that much, and those from the blank were mostly more negative than the measured ones. This layer's mean shift is negative from the blank and positive from the stack with no layer, so the calculation doesn't show which way it moves a threshold.", "threshold_shift_of_all_cells_V": {"mean": -0.048, "standard_error": 0.059, "cells": 126, "mean_from_the_stack_with_no_layer": 0.223}, "r2SCAN": {"vacuum_step_hafnia_less_silica_eV": -1.307, "slab_gap_eV": 3.279, "highest_filled_state_shares": {"O": 0.95, "Si": 0.0, "Hf": 0.04, "In": 0.01, "Ti": 0.0}, "lowest_empty_state_shares": {"O": 0.31, "Si": 0.02, "Hf": 0.02, "In": 0.17, "Ti": 0.49}, "threshold_shift_V": -0.523, "largest_force_left_eV_per_angstrom": 0.056, "dopants": {"In": {"effective_coordination_number": 4.08, "oxygen_bond_angstrom": 2.079, "share_of_its_oxygens_on_Si": 0.56, "share_of_its_oxygens_on_Hf": 0.56}, "Ti": {"effective_coordination_number": 4.85, "oxygen_bond_angstrom": 1.898, "share_of_its_oxygens_on_Si": 0.17, "share_of_its_oxygens_on_Hf": 0.89}}, "Si_O_Si_bridges": 41, "oxygens_on_one_Si": 15, "O_O_bonds": 0}, "structure_from_the_learned_potentials": {"cell_angstrom": [10.5, 10.5, 29.0], "elements": "O O Si O O Si O O O O Si Si O Si O O Si Si Si O Si O O O Si Si O O O O Si Si O O O O Si O O O O O Si O Si Si O Si O O O O Si O O O O O O O O Si O Si Si Si O O Si O O O O O Hf O O O O O O Hf Hf Hf Hf O Hf Hf O O O O O O O Hf O Hf O O O O O O Hf O Hf Hf O O Hf O Hf O O O O O Hf Hf Hf O O Hf O O O Hf O O O Hf Hf O O Hf O O O O Hf Hf O O O In O O O O O O Ti In Ti In O O O Ti In O O O O Ti", "tags": "1001110011011110011100101001010001101000000101000011000101100111111101012112212121111221111122222121122112221122212211111111222211122122121122221111111111111111111111", "positions_angstrom": [[0.382, 1.705, 11.326], [4.109, 6.675, 7.474], [1.584, 4.051, 7.997], [5.066, 0.419, 10.362], [5.816, 6.085, 13.549], [2.298, 4.774, 11.116], [2.352, 7.379, 5.721], [8.678, 5.124, 7.614], [3.022, 5.852, 12.363], [8.71, 5.643, 10.923], [1.629, 8.667, 6.441], [8.119, 4.147, 10.944], [9.806, 7.527, 12.304], [1.331, 8.298, 9.64], [9.39, 0.407, 17.736], [1.655, 8.47, 8.068], [7.398, 9.168, 8.53], [10.103, 6.438, 11.078], [5.312, 7.543, 13.943], [0.276, 9.978, 14.101], [3.836, 0.393, 6.299], [2.869, 3.189, 7.529], [3.94, 4.649, 10.603], [0.127, 3.354, 7.833], [4.779, 7.087, 16.752], [7.943, 5.652, 6.25], [7.91, 9.407, 5.43], [0.843, 9.656, 10.34], [6.96, 10.434, 7.61], [0.11, 7.203, 9.759], [5.672, 6.67, 7.894], [6.789, 10.482, 5.989], [5.194, 10.15, 5.749], [2.134, 3.377, 12.131], [4.374, 8.135, 12.697], [5.534, 3.272, 6.655], [2.027, 1.82, 11.434], [0.074, 8.82, 5.953], [6.182, 8.06, 8.589], [6.534, 6.389, 6.562], [7.602, 4.289, 5.378], [2.514, 9.981, 6.047], [3.943, 3.288, 6.3], [2.595, 7.735, 10.587], [9.007, 8.393, 6.156], [2.968, 7.488, 12.164], [3.984, 0.674, 7.904], [2.973, 6.073, 6.468], [8.116, 2.613, 7.281], [3.692, 1.853, 5.545], [8.686, 3.241, 12.166], [1.697, 4.388, 9.606], [9.042, 3.619, 8.129], [3.614, 4.779, 5.646], [7.008, 1.477, 5.345], [5.119, 2.778, 9.224], [8.846, 6.849, 5.603], [0.787, 5.488, 11.618], [8.766, 0.548, 12.193], [8.65, 8.45, 7.754], [5.913, 5.393, 8.862], [4.262, 1.38, 9.36], [8.694, 3.358, 9.661], [9.617, 1.941, 12.343], [3.803, 4.39, 16.285], [5.31, 4.249, 9.879], [6.576, 8.448, 14.381], [6.515, 4.147, 10.993], [7.038, 2.917, 6.115], [7.847, 9.539, 10.023], [1.665, 5.462, 7.219], [2.791, 1.741, 10.026], [0.458, 5.949, 23.649], [3.62, 0.67, 18.062], [3.053, 3.863, 19.45], [8.098, 7.691, 21.64], [5.378, 0.695, 21.835], [9.321, 5.97, 19.951], [8.143, 2.439, 23.594], [4.282, 8.159, 17.889], [0.453, 2.45, 23.654], [7.886, 7.55, 19.558], [2.998, 7.733, 19.496], [9.776, 0.709, 15.653], [10.455, 6.739, 14.195], [0.451, 9.452, 23.655], [6.85, 4.19, 23.222], [2.53, 1.159, 16.458], [3.159, 3.364, 17.39], [1.693, 2.408, 19.511], [4.861, 2.693, 12.841], [0.172, 4.868, 14.423], [8.098, 4.188, 21.636], [8.143, 9.436, 23.6], [5.378, 4.195, 21.832], [1.6, 7.701, 23.226], [0.128, 0.697, 21.838], [0.068, 9.114, 18.227], [2.848, 7.706, 21.639], [4.22, 2.468, 20.03], [7.932, 1.48, 15.413], [8.098, 0.687, 21.642], [5.378, 7.698, 21.834], [8.927, 2.464, 19.984], [4.271, 1.078, 13.677], [0.126, 7.7, 21.839], [4.262, 2.446, 22.121], [6.849, 7.691, 23.225], [9.389, 9.384, 19.947], [3.95, 5.749, 17.172], [1.598, 0.7, 23.229], [8.148, 5.935, 23.595], [9.514, 2.444, 22.123], [6.372, 6.86, 16.762], [5.702, 2.443, 23.649], [2.894, 9.452, 23.599], [10.262, 2.037, 13.827], [8.753, 6.822, 15.089], [8.098, 4.418, 19.508], [1.296, 3.305, 14.439], [8.243, 0.663, 19.387], [8.816, 7.958, 17.742], [4.031, 9.526, 20.018], [5.373, 10.03, 18.341], [2.849, 4.198, 21.636], [2.899, 5.95, 23.59], [2.896, 2.453, 23.598], [9.516, 5.944, 22.123], [7.718, 3.837, 17.727], [6.564, 1.213, 18.387], [3.616, 5.872, 19.931], [9.512, 9.447, 22.126], [6.847, 0.69, 23.226], [5.233, 3.939, 15.692], [5.705, 5.944, 23.646], [4.266, 5.947, 22.117], [1.046, 10.115, 16.557], [0.128, 4.195, 21.838], [1.29, 7.582, 18.644], [2.881, 4.693, 14.963], [1.603, 4.198, 23.224], [4.261, 9.447, 22.124], [5.7, 9.443, 23.652], [2.849, 0.704, 21.642], [1.796, 8.075, 13.159], [10.35, 9.588, 12.067], [6.064, 0.146, 13.264], [3.166, 10.181, 15.136], [6.836, 9.346, 19.52], [6.35, 9.473, 16.684], [6.773, 5.95, 19.562], [1.438, 10.102, 19.382], [2.629, 0.844, 19.722], [4.57, 4.544, 13.461], [6.775, 10.388, 15.071], [6.573, 2.604, 16.625], [8.562, 9.566, 15.417], [0.781, 2.214, 16.101], [1.005, 7.62, 15.637], [1.71, 9.086, 14.86], [6.789, 0.099, 11.355], [5.375, 1.092, 15.562], [3.0, 2.21, 14.838], [4.28, 7.508, 15.249], [2.616, 0.774, 12.493], [7.767, 7.912, 16.094]]}, "structure_after_r2SCAN": {"cell_angstrom": [10.5, 10.5, 29.0], "elements": "O O Si O O Si O O O O Si Si O Si O O Si Si Si O Si O O O Si Si O O O O Si Si O O O O Si O O O O O Si O Si Si O Si O O O O Si O O O O O O O O Si O Si Si Si O O Si O O O O O Hf O O O O O O Hf Hf Hf Hf O Hf Hf O O O O O O O Hf O Hf O O O O O O Hf O Hf Hf O O Hf O Hf O O O O O Hf Hf Hf O O Hf O O O Hf O O O Hf Hf O O Hf O O O O Hf Hf O O O In O O O O O O Ti In Ti In O O O Ti In O O O O Ti", "tags": "1001110011011110011100101001010001101000000101000011000101100111111101012112212121111221111122222121122112221122212211111111222211122122121122221111111111111111111111", "positions_angstrom": [[0.336, 1.803, 11.173], [4.109, 6.675, 7.474], [1.584, 4.051, 7.997], [4.975, 0.428, 10.368], [5.925, 6.085, 13.225], [2.281, 4.797, 11.083], [2.352, 7.379, 5.721], [8.678, 5.124, 7.614], [3.041, 5.867, 12.236], [8.677, 5.702, 10.805], [1.629, 8.667, 6.441], [8.094, 4.212, 10.906], [9.784, 7.58, 12.205], [1.31, 8.323, 9.619], [9.473, 0.371, 17.491], [1.655, 8.47, 8.068], [7.398, 9.168, 8.53], [10.074, 6.473, 11.014], [5.428, 7.519, 13.71], [0.319, 10.053, 13.869], [3.836, 0.393, 6.299], [2.869, 3.189, 7.529], [3.905, 4.6, 10.516], [0.127, 3.354, 7.833], [4.952, 7.025, 16.528], [7.943, 5.652, 6.25], [7.91, 9.407, 5.43], [0.792, 9.68, 10.291], [6.96, 10.434, 7.61], [0.126, 7.19, 9.697], [5.672, 6.67, 7.894], [6.789, 10.482, 5.989], [5.194, 10.15, 5.749], [2.102, 3.397, 12.068], [4.425, 8.145, 12.535], [5.534, 3.272, 6.655], [1.976, 1.854, 11.336], [0.074, 8.82, 5.953], [6.182, 8.06, 8.589], [6.534, 6.389, 6.562], [7.602, 4.289, 5.378], [2.514, 9.981, 6.047], [3.943, 3.288, 6.3], [2.603, 7.777, 10.503], [9.007, 8.393, 6.156], [3.011, 7.498, 12.054], [3.984, 0.674, 7.904], [2.973, 6.073, 6.468], [8.116, 2.613, 7.281], [3.692, 1.853, 5.545], [8.708, 3.382, 12.15], [1.631, 4.446, 9.601], [9.042, 3.619, 8.129], [3.614, 4.779, 5.646], [7.008, 1.477, 5.345], [5.158, 2.757, 9.199], [8.846, 6.849, 5.603], [0.734, 5.536, 11.666], [8.706, 0.703, 12.081], [8.65, 8.45, 7.754], [5.913, 5.393, 8.862], [4.232, 1.407, 9.337], [8.648, 3.362, 9.652], [9.618, 2.058, 12.24], [3.947, 4.355, 16.042], [5.304, 4.236, 9.849], [6.695, 8.419, 14.143], [6.491, 4.168, 10.988], [7.038, 2.917, 6.115], [7.864, 9.562, 10.015], [1.665, 5.462, 7.219], [2.754, 1.805, 9.935], [0.585, 5.906, 23.388], [3.75, 0.63, 17.84], [3.201, 3.838, 19.194], [8.226, 7.647, 21.379], [5.505, 0.652, 21.574], [9.467, 5.931, 19.675], [8.27, 2.396, 23.334], [4.45, 8.103, 17.653], [0.58, 2.406, 23.393], [8.021, 7.513, 19.294], [3.163, 7.679, 19.246], [9.842, 0.744, 15.454], [10.638, 6.68, 14.006], [0.578, 9.409, 23.394], [6.978, 4.147, 22.961], [2.626, 1.153, 16.286], [3.321, 3.31, 17.139], [1.837, 2.396, 19.244], [4.869, 2.632, 12.621], [0.315, 4.86, 14.517], [8.226, 4.145, 21.376], [8.27, 9.392, 23.339], [5.505, 4.152, 21.571], [1.728, 7.657, 22.965], [0.255, 0.654, 21.577], [0.191, 9.054, 17.938], [2.975, 7.663, 21.378], [4.365, 2.451, 19.765], [7.995, 1.473, 15.174], [8.225, 0.644, 21.381], [5.505, 7.655, 21.573], [9.066, 2.417, 19.728], [4.282, 1.031, 13.495], [0.253, 7.657, 21.578], [4.39, 2.402, 21.86], [6.976, 7.647, 22.964], [9.52, 9.32, 19.678], [4.121, 5.69, 16.962], [1.726, 0.657, 22.968], [8.275, 5.891, 23.334], [9.641, 2.401, 21.862], [6.543, 6.811, 16.522], [5.829, 2.4, 23.388], [3.021, 9.408, 23.338], [10.316, 2.106, 13.689], [8.876, 6.809, 14.793], [8.247, 4.38, 19.247], [1.404, 3.31, 14.308], [8.361, 0.62, 19.145], [8.949, 7.923, 17.47], [4.138, 9.486, 19.762], [5.498, 10.001, 18.098], [2.976, 4.155, 21.375], [3.026, 5.907, 23.329], [3.023, 2.41, 23.337], [9.643, 5.901, 21.862], [7.848, 3.798, 17.47], [6.679, 1.184, 18.169], [3.779, 5.835, 19.686], [9.639, 9.404, 21.865], [6.974, 0.647, 22.965], [5.378, 3.937, 15.42], [5.832, 5.9, 23.385], [4.393, 5.904, 21.856], [1.128, 10.128, 16.335], [0.255, 4.152, 21.577], [1.448, 7.574, 18.415], [3.02, 4.692, 14.741], [1.73, 4.154, 22.963], [4.388, 9.404, 21.864], [5.828, 9.4, 23.392], [2.976, 0.661, 21.382], [1.839, 8.014, 13.072], [10.136, 9.635, 11.912], [6.061, 0.101, 13.116], [3.221, 10.164, 14.932], [6.953, 9.296, 19.268], [6.468, 9.423, 16.453], [6.922, 5.907, 19.313], [1.505, 10.145, 19.077], [2.735, 0.808, 19.479], [4.731, 4.502, 13.25], [6.85, 10.362, 14.874], [6.666, 2.578, 16.398], [8.65, 9.577, 15.169], [0.882, 2.194, 15.943], [0.977, 7.695, 15.491], [1.711, 9.145, 14.668], [6.767, 0.226, 11.23], [5.443, 1.068, 15.39], [3.113, 2.211, 14.69], [4.437, 7.427, 15.033], [2.559, 0.801, 12.381], [7.916, 7.879, 15.818]]}, "run_times": ["melt and quench of 2 cells with the learned potential PET-MAD, 64 runs (166 atoms): 2,006 to 6,057 s each on 4 vCPUs (AMD EPYC, Intel Xeon).", "r²SCAN relaxation, 127 runs (166 atoms): 87 to 971 s each on 16 vCPUs (AMD EPYC, Intel Xeon).", "HSE06 single point, 4 runs (166 atoms): 554 to 1,938 s each on 16 vCPUs (AMD EPYC, Intel Xeon)."]}